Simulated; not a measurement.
{"formula": "MnSiTe3", "space_group": "R-3", "property": "electric field gradients and quadrupole couplings", "method": {"name": "r²SCAN+rVV10", "program": "dft", "known_error": "In our tests on 74 crystals, none a known magnet or with a U, 83 quadrupole couplings lay typically 10% from the measured ones, but small ones can be far off, and in four salts with nearly degenerate d orbitals Fe's Mössbauer splittings were mostly 1.6 to 3 times too large."}, "notes": ["The gradients are for atoms at rest. Vzz is the tensor's principal value of largest size. A coupling is the size of eQVzz/h, for the isotope's tabulated quadrupole moment Q (Stone, IAEA, INDC(NDS)-0833, 2021).", "Spin–orbit coupling is left out, which can move the gradients at and beside Te. In our tests it moved some heavy elements' by next to nothing, and Bi's in Bi₂Se₃ by over half.", "The gradients are those of the magnetic state, whose order, uneven filling of the orbitals or slight distortion can give a site a gradient or an asymmetry that the structure's symmetry forbids. Where it makes a site's atoms differ, the largest is given. An NQR line leaves out the hyperfine field of that order, which would split it.", "The remaining notes are on the crystal's structure and ground state.", "r²SCAN+rVV10 can give a metal moments that are too large, or that the real one lacks, and can choose the wrong order."], "caution": "Some of these results are doubtful; see the notes after them.", "values": {"sites": {"Mn": {"Vzz_1e21_V_per_m2": -0.98, "asymmetry": 0.0, "Vzz_axis": "along c", "isotope": "55Mn", "quadrupole_coupling_size_MHz": 7.85, "highest_NQR_line_MHz": 2.35}, "Si": {"Vzz_1e21_V_per_m2": -2.67, "asymmetry": 0.0}, "Te": {"Vzz_1e21_V_per_m2": 31.9, "asymmetry": 0.31}}}, "structure": {"cell": {"a": 6.856, "c": 20.711}, "sites": [["Mn", "6c", 0, 0, 0.1659], ["Si", "6c", 0, 0, 0.4446], ["Te", "18f", 0.0022, 0.3558, 0.414]], "relaxed_in": "r²SCAN+rVV10", "starting_structure": "a calculated one from the Alexandria database"}, "ground_state": {"method": "r²SCAN+rVV10", "program": "dft", "energy_above_hull_meV_per_atom": 0, "magnetic_order": "ferromagnetic"}, "notes_on_the_results": {"notes": ["By Löwdin's projections, Mn's d orbitals hold 5.40 electrons, and dxy + dx²−y² − (dxz + dyz)/2 − dz² is −0.02, with z along the axis of Vzz. These counts move charge from anions to cations, so they compare only between sites with like neighbours, and to about 0.03 electron. A positive imbalance makes Vzz more positive, but uneven p orbitals, which aren't counted, often outweigh it.", "At Si and Te, a coarser mesh of k-points may change the gradient by up to a quarter, or by 0.04 × 10²¹ V/m² where it is small.", "The remaining notes are on the crystal's structure and ground state.", "The Mn ions lie on a symmetry axis and, by a rough count from the net moment, may have their d level partly filled. Uniform strains that split it led to no clearly lower state, but no run started from a Jahn–Teller distortion that alternates from ion to ion. So r²SCAN+rVV10 could have missed a gap that needs such a distortion, or an order of the orbitals or charges."]}, "run_times": {"this_property": ["r²SCAN+rVV10 single point with electric field gradients, 2 runs (10 atoms, spin-polarised): 57 s (675 k-points) and 2.6 min (1,600 k-points) on 16 vCPUs (AMD EPYC).", "r²SCAN+rVV10 single point (10 atoms, 400 k-points, spin-polarised): 58 s on 16 vCPUs (AMD EPYC).", "Together these used 73 vCPU-minutes."]}}